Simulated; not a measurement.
{"formula": "BaMo2O5(SeO3)2", "space_group": "Cmc2_1", "property": "band gap under pressure", "method": {"name": "r²SCAN, from cells of slightly less and more volume with the shape and atoms relaxed, at 0 K", "program": "dft", "known_error": "In our tests of r²SCAN on nine mostly stiff crystals without moments, the gap's dE/d ln V was on average 1.0 eV from the measured one and its dE/dP 7 meV per GPa, though a soft crystal's error per GPa can be many times that."}, "notes": ["The remaining notes are on the crystal's structure and ground state.", "The gap in r²SCAN is typically 20 to 30% too narrow, by our tests."], "caution": "Some of these results are doubtful; see the notes after them.", "values": {"gap_slope_with_pressure_meV_per_GPa": -13.2, "gap_slope_with_log_volume_eV": 0.64, "least_direct_gap_slope_with_log_volume_eV": 0.49, "hydrostatic_bulk_modulus_GPa": 48.1}, "structure": {"cell": {"a": 15.847, "b": 7.99, "c": 7.847}, "sites": [["Ba", "4a", 0, 0.2281, 0], ["Mo", "8b", 0.1082, 0.2661, 0.4886], ["Se", "8b", 0.2087, 0.0849, 0.1384], ["O", "4a", 0, 0.184, 0.4106], ["O", "8b", 0.0897, 0.2422, 0.7026], ["O", "8b", 0.0915, 0.4757, 0.4582], ["O", "8b", 0.1409, 0.2263, 0.2258], ["O", "8b", 0.1424, 0.0066, 0.9886], ["O", "8b", 0.2354, 0.2784, 0.5095]], "relaxed_in": "r²SCAN", "starting_structure": "a calculated one from the Materials Project"}, "ground_state": {"method": "r²SCAN", "program": "dft", "energy_above_hull_meV_per_atom": 0, "band_gap_eV": 2.8, "magnetic_order": "none"}, "notes_on_the_results": {"notes": ["With 2% less and more volume (steps of 0.02 in ln V), and the shape and atoms relaxed, the pressure changes by +1.01 and −0.91 GPa, which is a bulk modulus of 48.1 GPa. Each 1% of volume changes a by −0.02%, b by 0.54% and c by 0.48%.", "The r²SCAN gap changes by −14 meV when squeezed and by +12 meV when stretched, so dE/d ln V is 0.64 eV and dE/dP is −13.2 meV per GPa.", "The least direct gap changes by −12 meV when squeezed and by +8 meV when stretched, so its dE/d ln V is 0.49 eV and its dE/dP is −10.2 meV per GPa.", "A slope of under 1 eV in the volume is within the method's error, so even its sign is unsure."]}, "run_times": {"this_property": ["r²SCAN relaxation in a fixed cell, 6 runs (32 atoms, 90 k-points): from 46 s (2 steps) to 2.8 min (7 steps) on 16 vCPUs, summing to 11 min.", "r²SCAN single point with band energies, 3 runs (32 atoms, 16 k-points, bands at 26 k-points): 15 to 20 s each on 16 vCPUs (AMD EPYC), summing to 53 s.", "Together these used 3.3 vCPU-hours."]}}